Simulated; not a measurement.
{"formula": "MgFeAl9", "space_group": "P6_3/mmc", "property": "magnetic ordering temperature, exchange couplings and magnons", "method": {"name": "r²SCAN linear response, with a classical Monte Carlo", "program": "The DFT code and UppASD 6.0.2"}, "notes": ["The spins are turned slightly, with all the electrons free to relax, and the energy is mapped on E = −Σ J e·e over pairs of unit vectors, so a positive J favours parallel spins.", "The Curie–Weiss temperature is much rougher than an ordering temperature, and can have the wrong sign where couplings compete.", "A coupling's neighbours are the number of such pairs that an atom of its first site has, on average.", "The remaining notes are on the crystal's structure and ground state.", "r²SCAN puts the magnetic metals Cr, Fe and Co too low in energy beside many of their compounds, so one that has been made can seem unstable, most of all where that element is among its competing phases.", "r²SCAN can give a metal moments that are too large, or that the real one lacks, and can choose the wrong order."], "caution": "Some of these results are doubtful; see the notes after them.", "values": {"neel_temperature_K": 194, "mean_field_temperature_K": 216, "curie_weiss_temperature_K": -69, "model_keeps_the_order": true, "magnon_bandwidth_meV": 263, "fastest_magnon_speed_km_per_s": 150, "mean_spins_with_what_they_induce_μB": {"Fe": 0.48}, "chief_couplings": [{"pair": "Fe–Fe", "distance_Å": 5.84, "neighbours": 6, "spins": "opposed", "J_meV": -3.61}, {"pair": "Fe–Fe", "distance_Å": 7.41, "neighbours": 6, "spins": "parallel", "J_meV": 0.92}, {"pair": "Fe–Fe", "distance_Å": 7.94, "neighbours": 2, "spins": "parallel", "J_meV": 2.98}, {"pair": "Fe–Fe", "distance_Å": 9.43, "neighbours": 6, "spins": "opposed", "J_meV": -0.78}, {"pair": "Fe–Fe", "distance_Å": 10.86, "neighbours": 12, "spins": "parallel", "J_meV": 0.32}, {"pair": "Fe–Fe", "distance_Å": 11.99, "neighbours": 12, "spins": "opposed", "J_meV": -0.64}, {"pair": "Fe–Fe", "distance_Å": 12.83, "neighbours": 6, "spins": "parallel", "J_meV": 0.56}]}, "structure": {"cell": {"a": 7.409, "c": 7.943}, "sites": [["Mg", "2b", 0, 0, 0.25], ["Fe", "2c", "1/3", "2/3", 0.25], ["Al", "6h", 0.5267, 0.0534, 0.25], ["Al", "12k", 0.2061, 0.4122, 0.0293]], "relaxed_in": "r²SCAN", "starting_structure": "a guess, made by putting other elements into a known structure and scaling its cell"}, "ground_state": {"method": "r²SCAN", "program": "dft", "energy_above_hull_meV_per_atom": 90, "magnetic_order": "antiferromagnetic"}, "notes_on_the_results": {"notes": ["The state that began with all its spins parallel has lost its moments, and lies 6.2 meV per spin above this order in r²SCAN, which is far less than parallel spins do in the model. So its spins don't follow the model, and none of these values can be relied on.", "In this calculation it is a metal.", "All of one atom's couplings add up to: Fe +55.8 meV. In such a sum each counts as positive where it favours this order. The model fades them out between 12 and 24 Å, and each sum is of the faded ones, though the chief couplings are given whole. In the model, parallel spins lie 37 meV per spin above this order, with the structure held.", "In the model this order is stable against every small turn, so no spiral, canting or other order lies lower.", "Moments this small change their size as they turn, which the model leaves out, so the temperatures may be wrong by a factor of two or more.", "The magnons are from linear spin-wave theory without anisotropy. The higher magnons would be broadened by the electrons' spin flips. The model holds these small moments at a fixed size, so its magnons may be far off.", "The response is on a k-mesh of 343 points, with a smearing of 0.1 eV.", "A metal's distant couplings converge slowly. In our test on 142 metals of up to 16 atoms, by the force theorem, a k-mesh 1.5 times as fine, with the couplings faded out by 36 Å, changed the mean-field temperature by a median 1%. It changed those stiffnesses and magnon speeds that we would give as values by a median 3%, and one in ten by over 14%, and it reversed the order's stability against small turns in 9 of the metals."]}, "run_times": {"this_property": ["r²SCAN single point (22 atoms, 4×4×4 k-mesh, spin-polarised, light settings): 46 s on 4 vCPUs (Intel Xeon).", "r²SCAN single point with exchange couplings (22 atoms, 7×7×7 k-mesh, spin-polarised): 7.5 min on 8 vCPUs (Intel Xeon).", "UppASD, classical Heisenberg Monte Carlo temperature scan with the model's ground state and spin waves (2 spins and 300 couplings per cell, supercells of some thousands of spins): 2.6 min on 2 vCPUs (AMD EPYC).", "Together these used 68 vCPU-minutes."]}}